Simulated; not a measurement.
{"formula": "BaMgTe2", "space_group": "Pnma", "property": "point defect", "of": {"defect": "Ba on Mg's site"}, "method": {"name": "r²SCAN+rVV10 supercell at one k-point, searched from several starting structures in PBEsol, corrected for its size, and set against HSE06's band edges", "program": "VASP 6.6.1, with our DFT code for the band edges and the permittivity, and pydefect 0.10.1 for the correction"}, "notes": ["Charges from +2 to −2 were calculated, in a supercell of 64 atoms whose images lie 12.2 Å apart. There, at one mean-value k-point, away from Γ, VASP relaxed 15 defect structures with PBEsol, and then, with r²SCAN+rVV10, the best at each charge that the defect held. A relaxation stops, often at its first step in the second functional, once it is predicted to gain under 4 meV more in the first or 8 meV in the second, and that gain is counted. One that runs out of steps may have up to 50 meV left. The size correction (after Kumagai and Oba) uses a static permittivity of 11 to 25 by axis.", "An electron that might trap itself beside it wasn't sought. Only the nearest neighbours are listed, so longer bonds may be left out.", "The remaining notes are on the crystal's structure and ground state.", "The gap in r²SCAN+rVV10 is typically 20 to 30% too narrow, by our tests.", "With spin–orbit coupling a gap in r²SCAN+rVV10 is usually too narrow, so it needn't be nearer the real one than the gap without."], "caution": "Some of these results are doubtful; see the notes after them.", "structure": {"cell": {"a": 8.009, "b": 4.632, "c": 14.987}, "sites": [["Ba", "4c", 0.1248, 0.25, 0.1408], ["Mg", "4c", 0.4112, 0.25, 0.8927], ["Te", "4c", 0.1259, 0.25, 0.7535], ["Te", "4c", 0.2201, 0.25, 0.4765]], "relaxed_in": "r²SCAN+rVV10", "starting_structure": "a calculated one from the Alexandria database"}, "values": {"host_band_gap_eV": 1.95, "stable_charges": [0], "transition_levels": [], "formation_energy_with_fermi_level_at_valence_band_top_eV": {"0": 1.27}, "formation_energy_with_fermi_level_in_mid_gap_eV": 1.27, "growth_for_these_energies": {"favours_the_defect": "most", "chemical_potentials_from_elements_at_0_K_eV": {"Ba": -2.19, "Mg": 0.0}, "in_equilibrium_with": ["the phases into which the crystal would decompose, in its place", "solid MgTe from the Materials Project", "solid Ba₂MgTe₃ from Alexandria"]}}, "ground_state": {"method": "r²SCAN+rVV10", "program": "our DFT code", "energy_above_hull_meV_per_atom": 37, "magnetic_order": "none"}, "notes_on_the_results": {"notes": ["Aligned by the mean electrostatic potential, HSE06's valence-band top lies 0.27 eV below r²SCAN+rVV10's, and its conduction-band bottom 0.14 eV above r²SCAN+rVV10's, whose gap is 1.55 eV with the supercell's settings. These values leave out spin–orbit coupling, which narrows the ground state's gap by 0.12 eV. Unless it is said below, a deep level stays put while those edges move, so its depth changes by that edge's shift.", "At a charge of 0, it has 5 Te at 3.20 to 3.33 Å, where Mg had 5 Te at 2.79 to 3.16 Å. At a charge of +1 the defect has the localised hole. It is shared by two Te, which close from 3.94 to 3.74 Å and hold 36% and 26% of its orbital.", "These energies put the crystal 37 meV per atom above its competing phases of other formulas, so it is taken as level with them, which narrows the chemical potentials' range or fixes them.", "The following capture's numbers are only for information, and aren't settled, since the energy of one of its two charges isn't. At a charge of +1 the defect can capture an electron from the conduction-band bottom, which frees 1.61 eV. The atoms then move, by 5.0 amu^½ Å in mass-weighted distance, and give 0.53 eV to phonons, so the emission peaks at 1.07 eV. Of that relaxation, 0.17 eV is the correction for the cell's size, mostly for the ions' polarisation beyond it. The motion and its forces are only those within the cell. By the forces that set off that motion, the phonons' mean energy is 17 meV, and so the Huang–Rhys factor is 32. That makes the band 0.22 eV wide at half its height in the cold, and 0.40 eV at 300 K. The two states' parabolas cross 0.54 eV up, which is the classical barrier to capture without light. Any error in HSE06's gap passes into these energies.", "A hole traps itself beside it by 0.34 eV, and in the perfect crystal by 0.23 eV, so the defect hardly binds it, and the energy and levels at a charge of +1 aren't counted.", "These numbers aren't settled, and are only for information. With the Fermi level at the valence-band top, the formation energy came out at 0.92 eV at a charge of +1. A localised carrier's energy is from an orbital of the distorted cell without it, and moves with its band edge from r²SCAN to HSE06. Counted from the valence-band top, the runs put the level (+1/0) at 0.34 eV."], "on_the_method": {"known_error": "This sort of defect wasn't checked systematically, but donors' levels deeper than 0.1 eV were 0.4 eV from measured ones on average, and anion vacancies' 0.6 eV; formation energies were 0.5 eV off for Schottky and Frenkel pairs, nearly all in halides, and a like calculation of neutral oxygen vacancies was 0.8 eV off."}}, "run_times": {"this_property": ["Our DFT code, r²SCAN single point, 2 runs (16 atoms): 25 s (24 k-points) and 34 s (72 k-points) on 4 vCPUs (Intel Xeon).", "Our DFT code, r²SCAN single point with band energies (16 atoms, 24 k-points, bands at 86 k-points): 40 s on 4 vCPUs (Intel Xeon 6975P-C).", "Our DFT code, r²SCAN single point with band energies (16 atoms, 24 k-points, bands at 7 k-points): 5 s on 16 vCPUs (AMD EPYC).", "Our DFT code, HSE06 single point (16 atoms, 30 k-points): 90 s on 32 vCPUs (AMD EPYC).", "Our DFT code, r²SCAN single point with band energies (16 atoms, 32 k-points, bands at 4 k-points): 21 s on 4 vCPUs (AMD EPYC).", "Our DFT code, r²SCAN DFPT Γ-point phonons, permittivity and Born charges with their ground state (16 atoms, 30 k-points, further k-points of its own for the field's response): 86 s on 16 vCPUs (AMD EPYC).", "pydefect, finite-size charge corrections, 16 runs: 2 to 8 s each on 4 vCPUs, summing to 52 s.", "Its runs, timed or not, include those on the perfect crystal, and any on an element, but not those behind its hull of competing phases."]}}